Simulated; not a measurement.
{"formula": "Ag3NbSe2S2", "space_group": "Cmm2", "property": "point defect", "of": {"defect": "Ag on Nb's site"}, "method": {"name": "r²SCAN+rVV10 supercell at one k-point, searched from several starting structures in PBEsol, corrected for its size, and set against HSE06's band edges", "program": "VASP 6.6.1, with our DFT code for the band edges and the permittivity, and pydefect 0.10.1 for the correction"}, "notes": ["Charges from +4 to −4 were calculated, in a supercell of 48 atoms whose images lie 10.7 Å apart. There, at one mean-value k-point, away from Γ, VASP relaxed 35 defect structures with PBEsol, and then, with r²SCAN+rVV10, the best at each charge that the defect held. A relaxation stops, often at its first step in the second functional, once it is predicted to gain under 4 meV more in the first or 8 meV in the second, and that gain is counted. One that runs out of steps may have up to 50 meV left. The size correction (after Kumagai and Oba) uses a static permittivity of 5.5 to 5.7 by axis.", "The remaining notes are on the crystal's structure and ground state.", "r²SCAN+rVV10 puts Cu's and Ag's filled d levels too high, so such a compound's gap is typically 0.6 to 1.1 eV too narrow, and can close."], "caution": "Some of these results are doubtful; see the notes after them.", "structure": {"cell": {"a": 8.347, "b": 8.773, "c": 6.051}, "sites": [["Ag", "2a", 0, 0, 0], ["Ag", "4c", 0.25, 0.25, 0.4981], ["Nb", "2a", 0, 0, 0.4995], ["Se", "4d", 0.2452, 0, 0.7348], ["S", "4e", 0, 0.2163, 0.2748]], "relaxed_in": "r²SCAN+rVV10", "starting_structure": "a calculated one from the Open Quantum Materials Database"}, "values": {"host_band_gap_eV": 2.28, "stable_charges": [1, 0, -1, -2, -3], "further_charges_may_be_stable": true, "transition_levels": [{"charges": "+1/0", "above_valence_band_eV": 0.31, "below_conduction_band_eV": 1.97}, {"charges": "0/-1", "above_valence_band_eV": 0.96, "below_conduction_band_eV": 1.32}, {"charges": "-1/-2", "above_valence_band_eV": 1.77, "below_conduction_band_eV": 0.51}, {"charges": "-2/-3", "above_valence_band_eV": 1.86, "below_conduction_band_eV": 0.42}], "formation_energy_with_fermi_level_at_valence_band_top_eV": {"+1": 2.11, "0": 2.42, "-1": 3.38, "-2": 5.15, "-3": 7.01, "-4": 9.82}, "formation_energy_with_fermi_level_in_mid_gap_eV": 2.24, "growth_for_these_energies": {"favours_the_defect": "most", "chemical_potentials_from_elements_at_0_K_eV": {"Ag": -0.16, "Nb": -3.29}, "in_equilibrium_with": ["the phases into which the crystal would decompose, in its place", "solid AgNb₃S₆ (structure by analogy)", "solid AgNbS₃ (structure by analogy)"]}, "opposite_growth": {"chemical_potentials_from_elements_at_0_K_eV": {"Ag": -0.16, "Nb": -3.05}, "in_equilibrium_with": ["the phases into which the crystal would decompose, in its place", "solid AgSe₂ (structure by analogy)", "solid Ag₂Se from the Materials Project", "solid NbSe₃ from the Materials Project"], "adds_to_formation_energy_eV": 0.23}, "unpaired_electrons": {"+1": null, "0": null, "-1": 1, "-2": 2, "-3": 1}, "capture_of_a_carrier": {"charge_before": 0, "captures": "electron", "zero_phonon_line_eV": 1.32, "relaxation_energy_eV": 0.08, "mean_phonon_energy_meV": null, "huang_rhys_factor": null, "classical_barrier_to_nonradiative_capture_eV": null, "emission_peak_if_radiative_eV": 1.24, "emission_width_at_300_K_eV": 0.15}}, "ground_state": {"method": "r²SCAN+rVV10", "program": "our DFT code", "energy_above_hull_meV_per_atom": 60, "magnetic_order": "none"}, "notes_on_the_results": {"notes": ["Aligned by the mean electrostatic potential, HSE06's valence-band top lies 0.34 eV below r²SCAN+rVV10's, and its conduction-band bottom 0.30 eV above r²SCAN+rVV10's, whose gap is 1.64 eV with the supercell's settings. Unless it is said below, a deep level stays put while those edges move, so its depth changes by that edge's shift.", "At a charge of −3, with one unpaired electron and 63% of the atoms' spin on two Se, one S and one Ag, it has 2 Se at 2.64 Å, 1 S at 2.63 Å and 6 Ag at 2.67 to 2.87 Å, where Nb had 2 S at 2.33 Å, 2 Se at 2.49 Å and 3 Ag at 3.03 Å (of which 1 S is now 4.03 Å away), and lies 0.7 Å off the site, and one S atom has moved 1.0 Å away from the defect's site. At a charge of −2, with two unpaired electrons and 73% of the atoms' spin on two S, two Se and one Ag, it has 2 S at 2.63 Å, 2 Se at 2.72 Å and 6 Ag at 2.78 to 3.05 Å, where Nb had 2 S at 2.33 Å, 2 Se at 2.49 Å and 5 Ag at 3.03 Å. At a charge of −1, with one unpaired electron and 66% of the atoms' spin on two S, two Se and two Ag, it has 2 S at 2.55 to 2.96 Å, 3 Ag at 2.72 to 2.90 Å and 2 Se at 2.77 Å, where Nb had 2 S at 2.33 Å, 2 Se at 2.49 Å and 2 Ag at 3.03 Å (of which 1 S is now 3.80 Å away), and lies 2.5 Å off the site, and one Ag atom has moved 1.7 Å off its site, and two S have formed a bond of 2.08 Å. At a charge of 0, it has 2 S at 2.55 to 2.91 Å, 2 Se at 2.71 to 2.75 Å and 3 Ag at 2.75 to 2.92 Å, where Nb had 2 S at 2.33 Å, 2 Se at 2.49 Å and 2 Ag at 3.03 Å (of which 1 S is now 3.74 Å away), and lies 2.5 Å off the site, and one Ag atom has moved 1.7 Å off its site, and two S have formed a bond of 2.05 Å. At a charge of +1, with one unpaired electron and 43% of the atoms' spin on two Se, it has 2 S at 2.56 to 2.88 Å, 2 Se at 2.67 Å and 3 Ag at 2.84 to 2.86 Å, where Nb had 2 S at 2.33 Å, 2 Se at 2.49 Å and 3 Ag at 3.03 Å (of which 1 S is now 3.76 Å away), and lies 2.4 Å off the site, and one Ag atom has moved 1.8 Å off its site, and two S have formed a bond of 2.05 Å.", "These energies put the crystal 60 meV per atom above its competing phases of other formulas, so it is taken as level with them, which narrows the chemical potentials' range or fixes them.", "At a charge of 0 the defect can capture an electron from the conduction-band bottom, which frees 1.32 eV. The atoms then move, by 1.6 amu^½ Å in mass-weighted distance, and give 0.08 eV to phonons, so the emission peaks at 1.24 eV. Of that relaxation, 0.02 eV is the correction for the cell's size, mostly for the ions' polarisation beyond it. The motion and its forces are only those within the cell. They relax too little within the cell for the phonons' energy to be told from noise, but by a classical estimate the band is 0.15 eV wide at half its height at 300 K. As it came, that energy is 24 meV, for a Huang–Rhys factor of 3.3, which is only for information. The two states' parabolas cross 4.8 eV up, which is the classical barrier to capture without light. Any error in HSE06's gap passes into these energies. This isn't the light of a transition within Ag's own d or f shells, which wasn't calculated. With so little relaxation the barrier can't be told from noise either. In our tests in GaN, this method's emission peaks were 0.15 to 0.9 eV too low.", "Where Ag has a partly filled d or f shell, its levels are less sure, since r²SCAN misplaces such a shell. The spin isn't settled, since with three unpaired electrons the charge of +1 lies only about 0.12 eV higher than with one; and with two unpaired electrons the charge of 0 lies only about 0.01 eV higher than with none.", "The closed shell at a charge of −4 didn't come out stable, but may be, since in r²SCAN the size correction and the valence-band top's move to HSE06's come to over two thirds of its level's height.", "These numbers aren't settled, and are only for information. With the Fermi level at the valence-band top, the formation energy came out at 4.20 eV at a charge of +3 and 3.12 eV at +2.", "No growth is in equilibrium with so unstable a crystal. Its own atoms' chemical potentials are on average 0.06 eV higher than those that are used, and one element's may be many times that, which would shift the formation energies, but not the levels.", "The size correction reaches 4.1 eV, so the energy at a charge of −3 and −4 is less sure. The level (+1/0) lies inside r²SCAN's own valence band, and would leave the gap if it moved with that edge to HSE06's. The charge −2 is stable by only 0.04 eV, which is within this method's error, so it may not be stable at all. Each charge's spin was chosen at a k-point that splits degenerate levels, and in PBEsol unless another came close there, so a higher one may be the true one. At a charge of −1, 0 and +1 it has moved so far that it is really an interstitial beside a vacancy. Only the nearest neighbours are listed, so longer bonds may be left out."], "on_the_method": {"known_error": "This sort of defect wasn't checked systematically, but donors' levels deeper than 0.1 eV were 0.4 eV from measured ones on average, and anion vacancies' 0.6 eV; formation energies were 0.5 eV off for Schottky and Frenkel pairs, nearly all in halides, and a like calculation of neutral oxygen vacancies was 0.8 eV off."}}, "run_times": {"this_property": ["Our DFT code, r²SCAN single point, 2 runs (8 atoms): 8 s (48 k-points) and 15 s (180 k-points) on 4 vCPUs (AMD EPYC).", "Our DFT code, r²SCAN single point with band energies, 3 runs (8 atoms, 48 k-points): from 15 s (bands at 7 k-points) to 20 s (bands at 70 k-points) on 4 vCPUs (AMD EPYC), summing to 52 s.", "Our DFT code, HSE06 single point with band energies (8 atoms, 54 k-points, bands at 4 k-points): 70 s on 16 vCPUs (AMD EPYC).", "Our DFT code, r²SCAN single point with band energies (8 atoms, 108 k-points, bands at 4 k-points): 11 s on 4 vCPUs (AMD EPYC).", "Our DFT code, r²SCAN DFPT Γ-point phonons, permittivity and Born charges with their ground state (8 atoms, 105 k-points, further k-points of its own for the field's response): 35 s on 16 vCPUs (AMD EPYC).", "pydefect, finite-size charge corrections, 42 runs: 2 to 3 s each on 4 vCPUs, summing to 88 s.", "Its runs, timed or not, include those on the perfect crystal, and any on an element, but not those behind its hull of competing phases."]}}